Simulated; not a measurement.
{"series": "Single impacts of Ar at 50 eV on TiN(111), along the normal, aimed at point 1 of an evenly scattered sequence", "what_changes": "the surface's ending or coverage, and with it the atoms at the aim", "about": "These values are gathered from the members' own records, and the series may have further members that aren't given here. A pair of members is compared in the methods that have both. The methods disagree on it if two put it in opposite orders, each by more than any stated margin, and it's otherwise too close to tell if one is within that margin. Signs are counted likewise. A percentage is null where the mean size is within the margin. Agreement between methods doesn't show that they're right.", "quantities": [{"quantity": "the share of its energy that the projectile takes away, in %", "methods_and_checks": ["Each value is from one trajectory of a neutral atom into a slab at rest, by Born–Oppenheimer dynamics in VASP in the functional that is named. It hasn't been checked against measurements. The periodic cells are small, which can change what leaves and the damage. Such cells were tested against much larger ones with Ar, on a learned potential. Where either cell lost an atom off its top, both lost as many in about 70%. The counts of broken bonds differed by 28% of their mean. Bonds are judged by distance."], "members": [{"member": "TiN(111), with a full layer of NH in the places of the next N", "note": "In r²SCAN: The Ar is reflected, and keeps 6.92 eV (13.8% of its energy). Nothing else leaves within 349 fs. No bond is left broken or new.", "r²SCAN": 13.8}, {"member": "TiN(111), with a full layer of O in the places of the next N", "note": "In r²SCAN: The Ar is reflected, and keeps 3.59 eV (7.2% of its energy). Nothing else leaves within 468 fs. No bond is left broken or new. Its own record lists a doubt.", "r²SCAN": 7.2}, {"member": "TiN(111), with a full layer of O in the places of the next N, and H on one O in three", "note": "In r²SCAN: The Ar is reflected, and keeps 5.10 eV (10.2% of its energy). Nothing else leaves within 287 fs. Once relaxed, atoms of the slab that have moved by over 1 Å: 1 H (it began 2.1 Å above the host's top). The furthest move is 2.90 Å. Bonds between its remaining atoms that are broken: 1 O–H. New ones: 1 O–H (0.97 Å). That is only a rearrangement, within 0.2 eV of the untouched slab's energy. Its own record lists a doubt.", "r²SCAN": 10.2}]}, {"quantity": "the projectile's greatest depth beneath the top layer of Ti atoms, in Å", "methods_and_checks": ["Each value is from one trajectory of a neutral atom into a slab at rest, by Born–Oppenheimer dynamics in VASP in the functional that is named. It hasn't been checked against measurements. That layer's height is the one above which the slab at rest has about one such atom per 30 Å²."], "members": [{"member": "TiN(111), with a full layer of NH in the places of the next N", "note": "Its highest Ti, which is bonded to 6 N, lies 0.0 Å above that layer, and its highest atom of any kind 2.1 Å.", "r²SCAN": -0.55}, {"member": "TiN(111), with a full layer of O in the places of the next N", "note": "Its highest Ti, which is bonded to 3 N and 3 O, lies 0.0 Å above that layer, and its highest atom of any kind 0.9 Å. Its own record lists a doubt.", "r²SCAN": -0.84}, {"member": "TiN(111), with a full layer of O in the places of the next N, and H on one O in three", "note": "Its highest Ti, which is bonded to 3 N and 3 O, lies 0.0 Å above that layer, and its highest atom of any kind 2.1 Å. Its own record lists a doubt.", "r²SCAN": -0.5}]}, {"quantity": "the greatest kinetic energy of any of the slab's atoms, in eV", "methods_and_checks": ["Each value is from one trajectory of a neutral atom into a slab at rest, by Born–Oppenheimer dynamics in VASP in the functional that is named. It hasn't been checked against measurements."], "members": [{"member": "TiN(111), with a full layer of NH in the places of the next N", "r²SCAN": 15.76}, {"member": "TiN(111), with a full layer of O in the places of the next N", "note": "Its own record lists a doubt.", "r²SCAN": 18.44}, {"member": "TiN(111), with a full layer of O in the places of the next N, and H on one O in three", "note": "Its own record lists a doubt.", "r²SCAN": 13.34}]}, {"quantity": "the potential energy at the step with the greatest force on the projectile, in eV", "methods_and_checks": ["Single points in VASP on structures from one r²SCAN trajectory for each member, counted from the slab at rest and the projectile far away. All the methods share those structures, and what an impact leaves is partly chance, so their agreement doesn't make a jump between members a trend. No such energy has been checked against a measurement."], "members": [{"member": "TiN(111), with a full layer of NH in the places of the next N", "r²SCAN": 27.51, "r²SCAN+rVV10": 27.27, "PBEsol": 25.73, "RPBE": 28.17}, {"member": "TiN(111), with a full layer of O in the places of the next N", "note": "Its own record lists a doubt.", "r²SCAN": 18.34, "r²SCAN+rVV10": 18.12, "PBEsol": 17.23, "RPBE": 18.84}, {"member": "TiN(111), with a full layer of O in the places of the next N, and H on one O in three", "note": "Its own record lists a doubt.", "r²SCAN": 24.51, "r²SCAN+rVV10": 24.26, "PBEsol": 23.09, "RPBE": 25.45}], "agreement": {"margin": 0.2, "all methods": {"on_each_member's_sign": {"agree": 3, "disagree": 0}, "on_each_pair's_order": {"agree": 3, "disagree": 0}}, "r²SCAN+rVV10 against r²SCAN": {"on_each_member's_sign": {"agree": 3, "disagree": 0}, "on_each_pair's_order": {"agree": 3, "disagree": 0}, "mean_difference": -0.237, "mean_absolute_difference_as_percent_of_the_mean_size": 1.0, "mean_absolute_difference_in_changes_between_members_as_percent_of_their_mean_size": 0.3}, "PBEsol against r²SCAN": {"on_each_member's_sign": {"agree": 3, "disagree": 0}, "on_each_pair's_order": {"agree": 3, "disagree": 0}, "mean_difference": -1.44, "mean_absolute_difference_as_percent_of_the_mean_size": 6.1, "mean_absolute_difference_in_changes_between_members_as_percent_of_their_mean_size": 7.3}, "RPBE against r²SCAN": {"on_each_member's_sign": {"agree": 3, "disagree": 0}, "on_each_pair's_order": {"agree": 3, "disagree": 0}, "mean_difference": 0.7, "mean_absolute_difference_as_percent_of_the_mean_size": 3.0, "mean_absolute_difference_in_changes_between_members_as_percent_of_their_mean_size": 4.8}}}]}